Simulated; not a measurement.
{"step": "MoCl4* + SiCl3* → MoCl3* + SiCl4*", "face": "hexagonal MoSi₂(10-11)", "about": "Part of a network of reactions for the thermal atomic layer deposition of MoSi2 on itself. The slab was cut from the crystal at rev-vdW-DF2's lattice (a = 4.612, c = 6.600 Å), and is 6.8 Å thick, with its lowest 45% of atoms held and Si outermost. In rev-vdW-DF2 it had the lowest surface energy, by only 0.7%, of 24 endings of 6 low-index faces that aren't polar, each in its smallest cell, at chemical potentials midway between those of the film's equilibria with its two neighbouring solids. In rev-vdW-DF2's tests of this slab with Cl, CO and an adatom, a finer k-mesh than the energies' moved an energy of adsorption by up to 0.02 eV (1.5%), a wider cell (where the site was the same) by 0.02 eV (1.3%), and more held layers by 0.03 eV (2.0%), where the percentages are of those energies' mean size. The solid MoSi2 of a cycle's reactions is the usual form, against which this one's static energy is +0.028 eV an atom in rev-vdW-DF2. The film is taken to be this form of the crystal, though it may grow in another, or be amorphous.", "method": "Plane-wave PAW DFT in our DFT code. rev-vdW-DF2 made the structures and vibrations, from starts that learned potentials proposed, and r²SCAN+rVV10, optB88-vdW and RPBE are single points on those structures. optB88-vdW is close kin to rev-vdW-DF2, so their agreement shows little, and RPBE has no dispersion, so it binds large fragments too weakly. A star marks what is adsorbed. Each fragment is alone in its cell on a clean face, where a film that grows is crowded and rough. Energies are electronic, with no zero-point energy unless they say so. The slab is Mo18Si42, with its lowest 27 atoms held, in a cell of 1.07 nm² by 22.5 Å, with a dipole correction. Its k-mesh is 2×2 shifted for structures and 3×3 for energies, which are extrapolated from a Gaussian smearing of 0.2 eV. Each energy had a search for lower electronic states. rev-vdW-DF2's also tested for a magnet, and the other methods have spin only where it found one. Wavenumbers are with the slab held still, so by the reduced mass the stretch of a bond to one of its atoms is too low, by up to about half where that atom is much the lighter. Reactants and products are each at their lowest found, and apart, from runs that aren't among those timed here. For a metal complex that any cycle doses, a whole silane, H2, O2, O3 and N2O, that is only among the forms in which it lands from the gas. Atoms count as bonded within 1.22 times the sum of their covalent radii plus 0.1 Å, and hollows of different stacking aren't told apart.", "search": "The learned potential PET-MAD began 36 scans and 80 guesses with the bonds half made, and refined the lowest, which it also tried at 24 other places. Another learned potential climbed from 32 copies of the lowest tops. DFT tried 1 of the lowest paths, and a lower one may exist. Moves between sites and conformers are taken to be faster than the step. One calculator jumped between all these structures, which is the likely cause of any warning on its trajectory's energy.", "known_errors": ["Against 15 barriers of small molecules on Ru, Rh, Ir and NiAl, derived from measurements (three are those of functionals that match molecular beams, one of them RPBE), the mean absolute error was 0.41 eV (46% of the mean size) in rev-vdW-DF2, 0.50 (55%) in r²SCAN+rVV10, 0.35 (39%) in optB88-vdW and 0.16 (18%) in RPBE. On average rev-vdW-DF2 put the 7 from the gas 0.56 eV (77%) too low, the 5 splittings on the surface 0.29 eV (31%) too low and the 3 recombinations 0.28 eV (22%) too high. In rev-vdW-DF2, 29 differences between them of over 0.2 eV (0.87 on average) were 58% off, and 86% had the right sign. So rev-vdW-DF2 missed our pass mark (0.2 eV and 25%, with differences under 50% off and 85% right in sign). RPBE met it. Trends between faces are barely tested. No measured case had a halogen, a precursor or a large ligand, or was on Mo or a silicide.", "In all 26 whole reactions that were checked against tabulated enthalpies (of metal halides, carbonyls and RuO₄), all four methods put the way from the gaseous precursor to the film too far uphill, by a mean 1.6 to 1.9 eV a molecule (47% to 57% of the mean size). Their spread doesn't show this error, and how it's shared among the steps is unknown.", "A random 162 steps were searched again on PET-MAD alone, about three times as hard and from another seed. In rev-vdW-DF2 its top was over 0.1 eV lower (about 14% of a typical barrier) in 24, and that much higher in 11. Only 10 of the lower ones were converged saddles that lead to the products, and those were at most 0.5 eV lower.", "As a test of the program alone, VASP made r²SCAN+rVV10 single points on the same structures for 1099 steps of smaller fragments without spin. Its barriers differed from our DFT code's by a mean 0.004 eV (0.6% of their mean size), and by at most 0.03."], "outcome": "On the lowest proposed path DFT couldn't converge this step's saddle, so the barrier is only an estimate, which may be too high or too low. The top is no stationary point: DFT relaxed it with its reacting coordinates held where PET-MAD's path was highest, and with springs on any other bond within the adsorbate that was about to part. ", "reaction_energy_eV": {"rev-vdW-DF2": -0.24, "r²SCAN+rVV10": -0.2, "optB88-vdW": -0.31, "RPBE": -0.56, "range": "0.36 eV, 110% of their mean size (0.11 eV without RPBE)", "signs": "agree"}, "in_rev-vdW-DF2": {"apart": {"MoCl4*": "Mo to 1 Mo and 3 Si; Cl to 1 Si; Cl to 1 Mo and 1 Si", "SiCl3*": "Si to 1 Si", "MoCl3*": "Mo to 2 Mo and 3 Si; Cl to 1 Si; Cl to 1 Mo and 1 Si", "SiCl4*": "no bond to the slab"}, "at_the_top": {"bonds_to_the_slab_Å": {"Mo1–Si(s)": [2.42, 2.78, 3.04, 3.05], "Mo1–Mo(s)": [2.61, 2.72], "Cl2–Mo(s)": [2.53], "Cl3–Si(s)": [2.28], "Cl5–Si(s)": [2.29], "Cl6–Si(s)": [2.27], "Si7–Si(s)": [2.35]}, "own_bonds_Å": {"Mo1–Cl2": 2.54, "Mo1–Cl4": 2.38, "Mo1–Cl5": 2.61, "Cl3–Si7": 2.44, "Cl6–Si7": 2.54, "Si7–Cl8": 2.04, "Si7–Cl9": 2.06}, "bader_charge_e": -1.83, "bader_charges_e": {"Mo1": 0.84, "Cl2": -0.54, "Cl3": -0.67, "Cl4": -0.53, "Cl5": -0.64, "Cl6": -0.67, "Si7": 1.77, "Cl8": -0.7, "Cl9": -0.7}, "work_function_eV": {"clean": 5.07, "with_it": 5.42}, "d_band_centre_of_the_bonded_atoms_when_clean_eV": -0.19, "largest_move_of_a_slab_atom_Å": 0.91, "wavenumbers_cm-1": "102i 34 55 73 75 77 81 93 106 114 118 143 149 153 164 165 173 190 191 213 236 249 260 270 319 527 568", "structure_Å": "Mo1 0.00 0.00 0.71; Cl2 -0.70 2.37 1.26; Cl3 -3.37 0.45 2.19; Cl4 1.02 0.13 2.86; Cl5 -1.17 -2.09 1.75; Cl6 -5.89 4.70 1.81; Si7 -4.70 2.49 2.21; Cl8 -6.20 1.73 3.37; Cl9 -3.30 3.49 3.33; Mo(s) 0.38 -1.03 -1.66; Mo(s) -1.01 1.70 -1.16; Si(s) 1.65 1.27 -0.52; Si(s) -1.76 -2.20 -0.46; Si(s) 2.41 -1.28 0.17; Si(s) -2.94 0.19 -0.03; Si(s) -5.96 4.64 -0.47; Si(s) -4.88 2.38 -0.13"}}, "notes": ["SiCl4* is taken as it lands from the gas, with no full bond from its Si to the slab. A form with one may be much lower, and may be the one in which it lands on another face.", "Past the top further bonds part, to give MoCl3* + SiCl3* + Cl*, so the path doesn't end at the equation's products, and any backward rate follows only from detailed balance."], "notes_on_the_results": {"doubts": ["MoCl4* moves an atom of the slab by 0.96 Å, so it doesn't simply lie on the face as that was cut.", "MoCl3* moves an atom of the slab by 0.91 Å, so it doesn't simply lie on the face as that was cut.", "The top moves an atom of the slab by 0.91 Å, so it doesn't simply lie on the face as that was cut."]}, "run_times": ["a search for a fragment's poses with the learned potential PET-MAD (65 atoms): 830 s on 16 vCPUs (Intel Xeon).", "a search for a step's saddles with the learned potential PET-MAD (69 atoms): 1,702 s on 16 vCPUs (AMD EPYC).", "rev-vdW-DF2 search for a saddle and its ends in our DFT code, with the learned potential PET-MAD choosing the steps, 2 runs (69 atoms): 285 to 1,415 s each on 16 vCPUs (AMD EPYC).", "rev-vdW-DF2 relaxation of a slab in our DFT code (60 atoms): 35 s on 16 vCPUs (Intel Xeon).", "rev-vdW-DF2 single point on a slab in our DFT code, with a search for lower electronic states, 3 runs (60 to 69 atoms): 17 to 202 s each on 16 vCPUs (AMD EPYC).", "r²SCAN+rVV10 single point on a slab in our DFT code, with a search for lower electronic states, 2 runs (60 to 69 atoms): 61 to 182 s each on 16 vCPUs (AMD EPYC, Intel Xeon).", "optB88-vdW single point on a slab in our DFT code, with a search for lower electronic states, 2 runs (60 to 69 atoms): 58 to 101 s each on 16 vCPUs (Intel Xeon).", "RPBE single point on a slab in our DFT code, with a search for lower electronic states, 2 runs (60 to 69 atoms): 33 to 34 s each on 16 vCPUs (Intel Xeon).", "searches for saddles and their ends with a learned potential, and not DFT (69 atoms): 33 s on one shared H100.", "rev-vdW-DF2 force constants of an adsorbate by finite differences in our DFT code, 2 runs (69 atoms): 395 to 415 s each on 16 vCPUs (Intel Xeon)."]}